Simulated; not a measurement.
{"formula": "K3TlBi2S6", "space_group": "C2/m", "property": "effective masses", "method": {"name": "r²SCAN+rVV10 without spin–orbit coupling or phonons, as the bare bands' conductivity masses, averaged over each edge's carriers at 300 K", "program": "The DFT code and BoltzTraP2 26.3.1", "known_error": "In our tests against HSE06 with spin–orbit coupling, r²SCAN's mean masses were 8% off for the electrons of 12 semiconductors and 13% off for the holes of nine, which were mostly too light."}, "notes": ["A carrier's mass is the harmonic mean over directions.", "The distance to the next band is the least at one k-point, among the states within 0.1 eV of the edge.", "Spin–orbit coupling on its heavy atoms can change the masses markedly.", "Values are capped at 50 mₑ. A heavier mass is only rough, and the interpolation's noise can make it far too light.", "Coordinates of k are in the reciprocal axes of the conventional cell."], "caution": "The crystal's structure or ground state is in some doubt; see the notes after the results.", "structure": {"cell": {"a": 7.053, "b": 12.215, "c": 7.692, "beta": 107.82}, "sites": [["K", "2a", 0, 0, 0], ["K", "4g", 0, 0.3311, 0], ["Tl", "2d", 0, 0.5, 0.5], ["Bi", "4h", 0, 0.1663, 0.5], ["S", "4i", 0.2458, 0, 0.7111], ["S", "8j", 0.2325, 0.3376, 0.7103]], "relaxed_in": "r²SCAN+rVV10", "starting_structure": "a calculated one from the Alexandria database"}, "values": {"electron_mass_mₑ": 0.93, "electron_masses_by_direction_mₑ": {"along b": 0.67, "at 5° from a": 0.72, "at 5° from the normal to the ab plane": 2.9}, "electron_density_of_states_mass_mₑ": 1.6, "effective_density_of_conduction_states_at_300_K_per_cm3": 4.9e+19, "conduction_bottom_at": "near k = (0.63, 0, −0.57)", "distance_to_the_next_conduction_band_eV": 1.53, "hole_mass_mₑ": 2.0, "hole_masses_by_direction_mₑ": {"along b": 1.3, "along a": 1.3, "normal to the ab plane": "over 50"}, "hole_density_of_states_mass_mₑ": 10, "effective_density_of_valence_states_at_300_K_per_cm3": 8.1e+20, "valence_top_at": "near k = (0.39, 0.39, −0.19)", "distance_to_the_next_valence_band_eV": 0.03}, "ground_state": {"method": "r²SCAN+rVV10", "program": "dft", "energy_above_hull_meV_per_atom": 23, "magnetic_order": "none"}, "notes_on_the_results": {"notes": ["Holes, whose edge lies at a point near k = (0.39, 0.39, −0.19): 1.31 mₑ along b, 1.34 along a and 51 normal to the ab plane, with a harmonic mean of 1.96. Their density-of-states mass, with all bands and valleys, is 10.1 mₑ. At the edge's own wavevector, the next band lies 0.38 eV lower. Among the states within 0.1 eV of the edge, that vertical distance falls to about 0.03 eV.", "The remaining notes are on the crystal's structure and ground state.", "Spin–orbit coupling narrows the gap in r²SCAN+rVV10 little, if at all. In our tests on such compounds of Pb, Bi or Po, that gap was typically 20 to 30% narrower than HSE06's, which may itself be too wide."]}, "run_times": {"this_property": ["r²SCAN+rVV10 single point with band energies, 6 runs (12 atoms, 30 k-points): from 7 s (bands at 55 k-points) to 30 s (bands at 256 k-points) on 16 vCPUs, summing to 2.0 min.", "r²SCAN+rVV10 single point with band energies (12 atoms, 30 k-points, bands at 1 k-point): 7 s on 4 vCPUs (Intel Xeon).", "BoltzTraP2, band interpolation and Boltzmann transport (12 atoms, 3 bands, 729 irreducible k-points): 28 s on 4 vCPUs (AMD EPYC).", "Together these used 35 vCPU-minutes."]}}